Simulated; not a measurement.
{"formula": "HfTaB4", "space_group": "P6/mmm", "property": "relaxed structure and formation energy", "method": {"name": "r²SCAN", "program": "dft", "known_error": "On alloys and other crystals with few anions or none in our tests, it missed measured formation enthalpies by 0.05 eV per atom and volumes by 1.5% on average. Its competing phases and elements may have used one too. Put on one zero, their energies agreed within 0.13 meV per atom in nine of ten, but about one magnetic run in fifty ended in another state."}, "notes": ["A learned potential took the relaxation's first steps, and DFT finished it. No distortion of lower symmetry was looked for, except any that an order of spins or orbitals brings, so the crystal may be unstable against one.", "The values with spin–orbit coupling rest on a further run, with no atom moved. All the others leave it out.", "The hull is built from a list of measured and predicted phases of these elements, in the same method. Most of those were relaxed by a learned potential and then loosely by DFT, which in a few left the potential's cell as it was.", "In our tests the cohesive energies of 22 transition metals missed by 0.4 eV per atom on average, and a compound carries its elements' errors in proportion.", "The states at the Fermi level are averaged over about 0.1 eV.", "The formation energy is relative to hcp Hf, bcc Ta and α-rhombohedral B.", "The relaxed crystal is itself among the listed phases, one from the Materials Project."], "caution": "Some of these results are doubtful; see the notes after them.", "values": {"formation_energy_eV_per_atom": -0.886, "energy_above_hull_meV_per_atom": 21, "cohesive_energy_eV_per_atom": 7.4, "band_gap_eV": 0.0, "states_at_fermi_level_per_eV_per_atom": 0.2, "unenhanced_sommerfeld_coefficient_mJ_per_K2_per_mol_of_atoms": 0.48, "density_g_per_cm3": 11.78, "volume_Å3_per_atom": 9.46, "magnetic_order": "none", "formation_energy_with_spin_orbit_eV_per_atom": -0.883, "band_gap_with_spin_orbit_eV": 0.0, "states_at_fermi_level_with_spin_orbit_per_eV_per_atom": 0.21, "dimensions_of_bonding": 3, "is_polar": false, "nearest_neighbours_Å": {"B–B": 1.8, "Ta–B": 2.44, "Hf–B": 2.5}, "neighbours": {"Hf": "12 B at 2.50 Å, 6 Hf at 3.11 Å and 2 Ta at 3.38 Å", "Ta": "12 B at 2.44 Å, 6 Ta at 3.11 Å and 2 Hf at 3.38 Å", "B": "3 B at 1.80 Å, 3 Ta at 2.44 Å and 3 Hf at 2.50 Å"}, "lowest_mixture_of_other_formulas": [{"formula": "HfB2", "space_group": "P6/mmm", "share_of_atoms": 0.5, "formation_energy_eV_per_atom": -1.07, "structure_is_from": "the Materials Project"}, {"formula": "Ta5B12", "space_group": "R-3m", "share_of_atoms": 0.354, "formation_energy_eV_per_atom": -0.711, "structure_is_from": "our own calculations"}, {"formula": "Ta3B4", "space_group": "Immm", "share_of_atoms": 0.146, "formation_energy_eV_per_atom": -0.827, "structure_is_from": "the Materials Project"}], "energy_above_that_mixture_meV_per_atom": 21}, "structure": {"cell": {"a": 3.113, "c": 6.767}, "sites": [["Hf", "1a", 0, 0, 0], ["Ta", "1b", 0, 0, 0.5], ["B", "4h", "1/3", "2/3", 0.2558]], "relaxed_in": "r²SCAN", "before_relaxation": {"source": "a calculated one from the Materials Project", "space_group": "P6/mmm", "cell": {"a": 3.114, "c": 6.768}, "sites": [["Hf", "1a", 0, 0, 0], ["Ta", "1b", 0, 0, 0.5], ["B", "4h", "1/3", "2/3", 0.2556]]}}, "notes_on_the_results": {"notes": ["Another structure of this formula, one built by analogy with a form of HfNbB₄, in space group Immm, lies 2 meV per atom above the crystal, which counts as a tie, and has nearly the same volume.", "No lower state came from starting with parallel spins."]}, "run_times": {"relaxation_and_ground_state": ["The learned potential PET-MAD, first guess at the structure, which DFT may not use (6 atoms): 12 s on 4 vCPUs (AMD EPYC).", "r²SCAN single point, 5 runs (6 atoms): from 5 s (256 k-points, spin-polarised) to 11 s (2,048 k-points) on 4 vCPUs, summing to 35 s.", "r²SCAN relaxation, 2 runs (6 atoms, 4 steps): 16 s (864 k-points) and 19 s (2,048 k-points) on 4 vCPUs (Intel Xeon Platinum 8259CL).", "r²SCAN single point with band energies (6 atoms, 1,014 k-points, bands at 300 k-points): 9 s on 4 vCPUs (Intel Xeon 6975P-C).", "r²SCAN single point with density of states (6 atoms, 405 k-points, 3,240-point k-mesh for the density of states): 5 s on 4 vCPUs (AMD EPYC 9R45).", "r²SCAN+SOC single point with density of states (6 atoms, 405 k-points, 3,240-point k-mesh for the density of states): 41 s on 4 vCPUs (Intel Xeon Platinum 8259CL).", "Together these used 9.1 vCPU-minutes."]}}